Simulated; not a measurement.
{"formula": "Zn2SnGeN4", "space_group": "I-4", "property": "orbital make-up of the electronic states", "method": {"name": "r²SCAN, with Löwdin's projections of the states", "program": "our DFT code", "known_error": "In our tests on 61 crystals, our DFT code and VASP agreed within 0.05 eV on a centre and 1 point on a share nine times in ten, but another choice of orbitals often changes a share by 10 to 60% of itself, and typically moves a centre by 0.1 eV, or by 0.3 for an early metal's d and 0.7 for a metal's p."}, "notes": ["Our DFT code projects the states on free atoms' orbitals, made orthogonal by Löwdin's method, and our own script averages over energy, so counts and shares are approximate.", "A shell's centre is the mean energy of the middle 80% of its filled states, over all its element's atoms, and its marks are the means around their 10% and 90% points. Its count includes its share of the bonds, so a formally empty shell has one too.", "What a shell has below the lowest energy that is counted, as in the 2s bands of N, O and F, is left out, so its count can be short.", "In our tests against measurement (in arXiv:1505.05245 and arXiv:2007.11150), r²SCAN put the d states of Zn and Cd 1.6 to 3.2 eV too high.", "Energies are from the valence-band top, and states are counted down to −12 eV, or −17 for Zn 3d, Sn 5s and Ge 4s. A shell may have gaps between its marks, so its centre is a mean and needn't be a level. Weight in a distant band can pull a mark far out, and the centre too.", "The shares of the highest filled and the lowest empty state are means over any states that are degenerate with them. Those within 0.3 eV can differ, since a flatter band nearby can outweigh that state.", "These states are calculated without spin–orbit coupling, which would split Sn 5p.", "The remaining notes are on the crystal's structure and ground state.", "The gap in r²SCAN is typically 20 to 30% too narrow, by our tests."], "caution": "Some of these results are doubtful; see the notes after them.", "values": {"filled_shells": {"Zn 3d": {"electrons_per_atom": 10.0, "centre_eV": -5.29, "lower_mark_eV": -6.1, "upper_mark_eV": -3.4}, "Sn 5s": {"electrons_per_atom": 1.0, "centre_eV": -8.58, "lower_mark_eV": -15.8, "upper_mark_eV": -4.1}, "Sn 5p": {"electrons_per_atom": 1.2, "centre_eV": -3.89, "lower_mark_eV": -6.7, "upper_mark_eV": -1.6}, "Ge 4s": {"electrons_per_atom": 1.0, "centre_eV": -10.74, "lower_mark_eV": -16.3, "upper_mark_eV": -5.4}, "Ge 4p": {"electrons_per_atom": 1.2, "centre_eV": -4.35, "lower_mark_eV": -6.6, "upper_mark_eV": -2.1}, "N 2p": {"electrons_per_atom": 4.5, "centre_eV": -3.0, "lower_mark_eV": -6.6, "upper_mark_eV": -0.6}}, "shares_within_0.3_eV_of_the_valence_band_top_percent": {"N 2p": 85, "Zn 3d": 10, "Sn 5p": 1, "the rest": 4}, "shares_within_0.3_eV_of_the_conduction_band_bottom_percent": {"N 2p": 15, "Sn 5s": 14, "Ge 4s": 7, "Zn 3d": 1, "the rest": 63}, "shares_of_the_highest_filled_state_percent": {"N 2p": 86, "Zn 3d": 10, "the rest": 4}, "shares_of_the_lowest_empty_state_percent": {"Sn 5s": 15, "Ge 4s": 8, "N 2p": 5, "the rest": 72}}, "structure": {"cell": {"a": 4.647, "c": 9.166}, "sites": [["Zn", "2a", 0, 0, 0], ["Zn", "2c", 0, 0.5, 0.25], ["Sn", "2b", 0, 0, 0.5], ["Ge", "2d", 0, 0.5, 0.75], ["N", "8g", 0.2306, 0.2647, 0.8673]], "relaxed_in": "r²SCAN", "starting_structure": "a calculated one from the Open Quantum Materials Database"}, "ground_state": {"method": "r²SCAN", "program": "our DFT code", "energy_above_hull_meV_per_atom": 15, "magnetic_order": "none"}, "notes_on_the_results": {"notes": ["The rest of the states lies in shells that aren't named, such as most elements' outer s, or in no orbital, as between the atoms. At the conduction-band bottom it is so large that the named shells are a poor description. Most metals' empty p shells aren't projected on, so their neighbours' counts and shares take in part of that weight."]}, "run_times": {"this_property": ["Our DFT code, r²SCAN single point with density of states (8 atoms, 6×6×6 k-mesh, 14×14×14 k-mesh for the density of states): 15 s on 16 vCPUs (AMD EPYC)."]}}